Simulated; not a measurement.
{"property": "how strain changes a hop's barrier", "host": "β-Ga2O3", "formula": "Ga2O3", "defect": "an interstitial Ar", "symbol": "Ar_i", "method": "Plane-wave PAW DFT, in a supercell of 170 sites with one k-point away from Γ, Gaussian smearing of 0.01 eV and no symmetry, at 0 K and without vibrations, dispersion or spin–orbit coupling. The starts are the lowest form and the highest saddle of the lowest path for long-range travel that a search with elastic bands had found in r²SCAN, without strain and with an older build. r²SCAN relaxed the atoms to 0.005 eV/Å without strain, and to 0.01 at each strain of the series. The saddle, to twice those forces, came from a minimum-mode search that tested its curvature and order once but not its ends, and was mostly followed by relaxations across that mode and our own Newton steps along it. HSE06 and PBEsol each moved the atoms again, without strain. Each method has its own lattice and elastic constants, and its cutoff's middle is 570 eV in r²SCAN, 510 eV in HSE06 and 510 eV in PBEsol. Each relaxed cell was searched for lower electronic states. A strained one starts from the unstrained structure and magnetic order, so another form may come lower under strain. Dipoles come from the stress less the perfect supercell's, averaged over the defect's own symmetry.", "known_error": "This kind missed its check against measurements. The main methods missed five measured migration volumes, all small, by 93% of their mean size on average. Only one was in a host with a gap, germanium, where r²SCAN has the right sign but over twice the size. No saddle's anisotropy was checked. A migration volume can depend on the supercell's size, mostly in oxides and Ge. In r²SCAN a larger supercell changed 13 of 77 migration volumes by over 10% and 0.5 Å³, with a median of 19% among those. Ten of them were among the 32 in oxides, and two among the five in Ge.", "definitions": "Strain and stress are positive in tension. The conventional cell's a lies along x and its b in the plane of x and y, and tensors are listed as xx, yy, zz, yz, xz and xy. The elastic dipole is minus the formation energy's slope in the strain, with the atoms' chemical potentials fixed. The relaxation volume is that energy's slope in the pressure, where 1 Å³ is 6.24 meV/GPa. It's the crystal's change of volume at a fixed number of sites. An atom's listed neighbours are only its nearest, and may leave out bonds that are over about a tenth longer. The barrier is the saddle's energy over the lowest form's, which needn't lie beside it, and leaves out the defect's formation. The migration dipole is the saddle's less the mean over the lowest form's orientations, and a positive migration volume means that pressure raises the barrier. Under biaxial strain the crystal is a film on the named plane with a free face, and under uniaxial stress a bar along the named direction with free sides, both by linear elasticity.", "notes": ["This charge needn't be the stable one at a given Fermi level.", "Without strain, one such path runs only along one line, or any equivalent one, and the search found none as low that spreads further."], "host_crystal": {"space_group": "C2/m", "a_b_c_Å": {"r²SCAN": [12.256, 3.04, 5.809], "HSE06": [12.279, 3.042, 5.808], "PBEsol": [12.279, 3.047, 5.81]}, "β_in_r²SCAN_degrees": 103.8, "volume_per_atom_Å3": {"r²SCAN": 10.51, "HSE06": 10.53, "PBEsol": 10.56}, "bulk_modulus_GPa": {"r²SCAN": 181, "HSE06": 181, "PBEsol": 168}, "elastic_constants_in_r²SCAN_GPa": {"C11": 243, "C12": 126, "C13": 138, "C15": -20, "C22": 355, "C23": 84, "C25": 13, "C33": 355, "C35": 9, "C44": 55, "C46": 19, "C55": 74, "C66": 99}, "band_gap_eV": {"r²SCAN": 3.02, "HSE06": 4.19, "PBEsol": 2.23}, "gap_under_pressure_meV_per_GPa": {"r²SCAN": 45.0, "HSE06": 46.3, "PBEsol": 45.6}}, "lowest_form": {"charge": 0, "net_spin_μB": 0, "structure_in_r²SCAN": {"point_group_within_0.1_Å": "m", "in_words": "One Ar lies between the sites, with 3 O at 2.30 to 2.44 Å, 3 Ga at 2.51 to 2.58 Å and 2 O at 2.61 to 2.62 Å. One O lies between the sites, with 4 Ga at 1.92 to 2.12 Å and 1 Ar at 2.30 Å. A site of O, which in the perfect crystal has 3 neighbours at a mean 1.91 Å, is empty, with 3 Ga at 2.03 to 2.08 Å from its middle. The host's other largest moves are O by 0.35 Å, O by 0.34 Å, O by 0.34 Å and O by 0.33 Å.", "nearest_atoms_Å": ["O -1.11 0.01 0.08", "Ar 1.17 -0.01 -0.15", "Ga -0.79 0.00 -1.82", "Ga -0.65 1.58 1.29", "Ga -0.65 -1.57 1.30", "Ga -3.17 0.00 0.59", "O -2.53 -1.67 1.10", "O -2.54 1.68 1.11", "O 2.67 1.61 -1.18", "O 2.69 -1.61 -1.18", "Ga 2.94 1.59 0.67", "Ga 2.94 -1.59 0.67", "O 1.50 -1.56 1.93", "O 1.50 1.56 1.93"]}, "Bader_charges_and_volumes_in_r²SCAN": "Ar -0.06 e and 15.3 Å³; O -1.30 e and 10.4 Å³; the perfect host's Ga +1.99 e and 7.7 Å³; the perfect host's O -1.33 e and 12.4 Å³", "elastic_dipole_eV": {"r²SCAN": [25.6, 21.0, 13.8, 0.0, -0.5, 0.0], "HSE06": [25.3, 20.5, 13.3, 0.0, -0.4, 0.0], "PBEsol": [23.4, 19.5, 12.7, 0.0, -0.4, 0.0]}, "relaxation_volume_Å3": {"r²SCAN": 18.7, "HSE06": 18.3, "PBEsol": 18.5}}, "saddle": {"charge": 0, "net_spin_μB": 0, "structure_in_r²SCAN": {"point_group_within_0.1_Å": "-1", "in_words": "One Ar lies between the sites, with 2 O at 2.35 Å, 2 Ga at 2.46 Å, 4 O at 2.62 to 2.70 Å and 2 Ga at 2.71 Å. One O lies between the sites, with 2 Ga at 1.92 to 1.93 Å, 1 Ga at 2.08 Å and 1 Ga at 2.28 Å. A second has the same distances. A site of O, which in the perfect crystal has 3 neighbours at a mean 1.91 Å, is empty, with 3 Ga at 2.03 to 2.08 Å from its middle. A second has the same distances. The host's other largest moves are O by 0.31 Å and O by 0.31 Å.", "nearest_atoms_Å": ["O -2.10 -0.85 0.64", "O 2.10 0.85 -0.64", "Ar 0.00 0.00 0.00", "Ga 1.71 2.33 -1.79", "Ga -1.71 -2.33 1.79", "Ga -1.93 -0.82 -1.28", "Ga 1.93 0.82 1.28", "Ga 1.79 -0.80 -1.87", "Ga -1.79 0.80 1.87", "Ga -4.32 -0.80 1.15", "Ga 4.32 0.80 -1.15", "O -3.63 -2.44 1.65", "O 3.63 2.44 -1.65", "O -0.41 -0.80 -2.47", "O 0.41 0.80 2.47", "O -1.32 2.26 0.65", "O 1.32 -2.26 -0.65"]}, "Bader_charges_and_volumes_in_r²SCAN": "Ar -0.05 e and 15.7 Å³; O -1.31 e and 10.9 Å³; O -1.31 e and 10.9 Å³", "elastic_dipole_eV": {"r²SCAN": [25.4, 22.2, 14.1, 2.8, -0.8, 5.0], "HSE06": [25.6, 21.4, 13.7, 2.6, -0.7, 5.2], "PBEsol": [23.0, 20.5, 13.0, 2.5, -0.4, 4.5]}, "relaxation_volume_Å3": {"r²SCAN": 19.0, "HSE06": 18.7, "PBEsol": 18.7}}, "hop": {"largest_moves_between_its_ends": "Ar by (0.1, -1.5, 0.8) Å", "barrier_eV": {"r²SCAN": 0.32, "HSE06": 0.32, "PBEsol": 0.29}, "migration_dipole_eV": {"r²SCAN": [-0.2, 1.2, 0.4, 2.8, -0.2, 5.0], "HSE06": [0.3, 1.0, 0.5, 2.6, -0.4, 5.2], "PBEsol": [-0.4, 1.0, 0.4, 2.5, 0.0, 4.5]}, "migration_volume_Å3": {"r²SCAN": 0.3, "HSE06": 0.5, "PBEsol": 0.2}, "slopes_of_the_barrier": {"meV_per_%_of_biaxial_strain": {"(0 0 1)": {"r²SCAN": -7, "HSE06": -10, "PBEsol": -3}}, "meV_per_%_of_strain_under_uniaxial_stress": {"[1 0 0]": {"r²SCAN": 7, "HSE06": 2, "PBEsol": 8}}}, "classical_rates_with_an_assumed_prefactor_of_1e13_per_s": {"at_400_°C": {"log10_of_hops_per_s": {"r²SCAN": 10.6, "HSE06": 10.6, "PBEsol": 10.8}, "factor_at_1_GPa_of_pressure": {"r²SCAN": 0.97, "HSE06": 0.95, "PBEsol": 0.98}, "range_of_the_methods_in_decades": 0.2}, "at_1000_°C": "A method's barrier is under 3 kT, so such a rate doesn't apply."}}, "agreement_of_the_methods": "Each of the defect's volumes and slopes has 3 methods. Of the 4 that aren't close to zero, they agree on every sign, and their range is a median 34% of the largest size.", "series_in_r²SCAN": {"hydrostatic_pressure": {"volume_change_%": [-1.5, 0.0, 1.5], "pressure_GPa": [2.8, 0.0, -2.63], "lowest_form": {"change_in_formation_energy_meV": [321, 0, -312], "mean_distance_from_Ar_to_its_3_nearest_O_Å": [2.377, 2.39, 2.403]}, "saddle": {"change_in_formation_energy_meV": [325, 0, -318], "mean_distance_from_Ar_to_its_4_nearest_O_Å": [2.477, 2.488, 2.501]}, "barrier_eV": [0.322, 0.318, 0.312]}, "biaxial_strain_on_(0 0 1)": {"strain_%": [-2.0, -1.0, 0.0, 1.0, 2.0], "stress_GPa": [-6.97, -3.54, 0.0, 3.55, 7.05], "volume_change_per_unit_strain": 1.37, "lowest_form": {"change_in_formation_energy_meV": [802, 388, 0, -371, -730], "mean_distance_from_Ar_to_its_3_nearest_O_Å": [2.36, 2.374, 2.39, 2.406, 2.425]}, "saddle": {"change_in_formation_energy_meV": [820, 396, 0, -379, -752], "mean_distance_from_Ar_to_its_4_nearest_O_Å": [2.481, 2.484, 2.488, 2.495, 2.504]}, "barrier_eV": [0.336, 0.325, 0.318, 0.309, 0.296]}, "uniaxial_stress_along_[1 0 0]": {"strain_%": [-1.0, 0.0, 1.0], "stress_GPa": [-1.54, 0.0, 1.56], "volume_change_per_unit_strain": 0.38, "lowest_form": {"change_in_formation_energy_meV": [148, 0, -150], "mean_distance_from_Ar_to_its_3_nearest_O_Å": [2.382, 2.39, 2.399]}, "saddle": {"change_in_formation_energy_meV": [137, 0, -146], "mean_distance_from_Ar_to_its_4_nearest_O_Å": [2.487, 2.488, 2.491]}, "barrier_eV": [0.307, 0.318, 0.322]}}, "run_times": ["r²SCAN relaxation and search for lower states of the perfect supercell, in the DFT code (170 atoms): 139 s on 8 vCPUs (AMD EPYC).", "r²SCAN relaxation and search for lower states, in the DFT code (171 atoms): 130 s on 8 vCPUs (AMD EPYC).", "r²SCAN relaxations and searches for lower states under strain of the perfect supercell, in the DFT code, 3 runs (170 atoms): 254 to 506 s each on 8 vCPUs (AMD EPYC).", "r²SCAN relaxations and searches for lower states under strain, in the DFT code (171 atoms): 2,241 s on 8 vCPUs (Intel Xeon).", "r²SCAN saddle search and search for lower states, in the DFT code (171 atoms): 892 s on 8 vCPUs (Intel Xeon).", "r²SCAN saddle searches and searches for lower states under strain, in the DFT code (171 atoms): 1,564 s on 8 vCPUs (Intel Xeon).", "HSE06 relaxation and search for lower states of the perfect supercell, in the DFT code (170 atoms): 29 s on one H200.", "HSE06 relaxation and search for lower states, in the DFT code (171 atoms): 26 s on one H200.", "HSE06 saddle search and search for lower states, in the DFT code (171 atoms): 29 s on one H200.", "PBEsol relaxation and search for lower states of the perfect supercell, in the DFT code (170 atoms): 99 s on 8 vCPUs (AMD EPYC).", "PBEsol relaxation and search for lower states, in the DFT code (171 atoms): 143 s on 8 vCPUs (AMD EPYC).", "PBEsol saddle search and search for lower states, in the DFT code (171 atoms): 114 s on 8 vCPUs (AMD EPYC)."]}